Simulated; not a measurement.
{"formula": "Si2CN4", "space_group": "Aea2", "property": "a dopant's or impurity's charge states, levels and formation energy", "of": {"defect": "Mn on C's site"}, "series": ["Guests on C's site in Si2CN4 (Aea2)", "Mn on C's site in different crystals"], "results": {"r²SCAN": {"method": {"name": "r²SCAN supercell at one k-point, searched from several starting structures in PBEsol, corrected for its size, and set against HSE06's band edges, with the energies of the states that are stable or nearly so from a larger supercell of 168 atoms", "program": "VASP 6.6.1 for the supercells and the alignment of the band edges, and our DFT code for the host's permittivities, gap in HSE06 and competing phases, with our own scripts for the search, the relaxations and the size correction", "known_error": "As it's run here, against 45 measured levels of 3d metals on a site (19 in Si or Ge), this method was 0.21 eV off on average, or 17% of the gap (101% at worst), and mostly too high, where guessing mid-gap is 24% off. Any that it didn't find in the gap (8) count as at its edge. That missed our pass mark, since it often mistook the change from one guest to another. As it's run here, 30 levels of 3d metals were 0.19 eV from measured ones on average, or 22% of their mean depth, and mostly too high. Any that it didn't find in the gap (1) count as at its edge. The tests of the method as it's run here weren't blind: the calculation, and our rules for which values count, were refined after results on those cases had been seen, though nothing was fitted to them. With earlier builds and no larger supercell, a blind test passed our mark on 28 levels of Ti to Cu, nearly all in tetrahedral semiconductors, whose depths were 0.18 eV from measured ones on average (21% of the mean depth), though both in gaps of over 3.5 eV were 0.8 eV too high. Formation energies were checked only for 8 interstitial 3d metals in Si, and were 0.43 eV (16%) from measured ones on average, and mostly too low.", "formation_energies": "They are VASP's, all lowered by 0.03 eV, which is our DFT code's difference from it on single points at a charge of 0, each with its own elements. That is because VASP's PAW files here are lighter."}, "values": {"host_band_gap_in_HSE06_eV": 5.77, "stable_charges": [2, 1, 0, -1, -2, -3], "further_charges_may_be_stable": true, "transition_levels": [{"charges": "+2/+1", "above_valence_band_eV": 0.28, "below_conduction_band_eV": 5.49}, {"charges": "+1/0", "above_valence_band_eV": 1.64, "below_conduction_band_eV": 4.13}, {"charges": "0/-1", "above_valence_band_eV": 3.17, "below_conduction_band_eV": 2.61}, {"charges": "-1/-2", "above_valence_band_eV": 4.36, "below_conduction_band_eV": 1.41}, {"charges": "-2/-3", "above_valence_band_eV": 4.79, "below_conduction_band_eV": 0.98}], "formation_energy_with_fermi_level_at_valence_band_top_eV": {"+3": 3.04, "+2": 2.27, "+1": 2.56, "0": 4.2, "-1": 7.36, "-2": 11.72, "-3": 16.52, "-4": 22.76}, "formation_energy_with_fermi_level_in_mid_gap_eV": 4.2, "growth_for_these_energies": {"chemical_potentials_from_elements_at_0_K_eV": {"Mn": -1.38, "C": 0.0}, "in_equilibrium_with": ["the phases into which the crystal would decompose, in its place", "elemental C", "solid MnCN₂ from our own calculations"]}, "unpaired_electrons": {"+2": 1, "+1": 2, "0": 3, "-1": 4, "-2": 3, "-3": 4}, "capture_of_a_carrier": {"charge_before": -1, "captures": "hole", "zero_phonon_line_eV": 3.17, "relaxation_energy_eV": 1.03, "mean_phonon_energy_meV": null, "huang_rhys_factor": null, "classical_barrier_to_nonradiative_capture_eV": null, "emission_peak_if_radiative_eV": 2.14, "emission_width_at_300_K_eV": null}}, "bader_charges": {"method": "Bader's partition of r²SCAN's density in our DFT code, on VASP's structures and spins, in units of e. They are usually much smaller than formal charges.", "by_the_cell's_charge": {"+2": {"guest": 1.66, "atom_that_it_replaces": 1.94, "nearest_neighbours": [{"element": "N", "count": 2, "mean_charge": -1.11, "in_the_perfect_crystal": -1.81}]}, "+1": {"guest": 1.59, "atom_that_it_replaces": 1.94, "nearest_neighbours": [{"element": "N", "count": 2, "mean_charge": -1.32, "in_the_perfect_crystal": -1.81}]}, "0": {"guest": 1.47, "atom_that_it_replaces": 1.94, "nearest_neighbours": [{"element": "N", "count": 2, "mean_charge": -1.56, "in_the_perfect_crystal": -1.81}]}, "−1": {"guest": 1.3, "atom_that_it_replaces": 1.94, "nearest_neighbours": [{"element": "N", "count": 2, "mean_charge": -1.79, "in_the_perfect_crystal": -1.81}]}, "−2": {"guest": 1.43, "atom_that_it_replaces": 1.94, "nearest_neighbours": [{"element": "C", "count": 1, "mean_charge": 1.08, "in_the_perfect_crystal": 1.94}, {"element": "N", "count": 2, "mean_charge": -1.81, "in_the_perfect_crystal": -1.81}]}, "−3": {"guest": 1.32, "atom_that_it_replaces": 1.94, "nearest_neighbours": [{"element": "C", "count": 1, "mean_charge": 1.1, "in_the_perfect_crystal": 1.94}, {"element": "N", "count": 2, "mean_charge": -2.08, "in_the_perfect_crystal": -1.81}]}}}, "second_code": {"method": "Our DFT code repeated the stable states in r²SCAN as single points on VASP's structures and spins, with its own PAW files and its own energies of the elements. It then searched each for a lower electronic state, with the spin free and the atoms held. The structures, the band edges, any change in a larger supercell and any hydrogen-like estimate are taken from the first calculation, so those aren't checked.", "levels_above_valence_band": {"(+2/+1)": {"VASP_eV": 0.28, "dft_eV": 0.34, "difference_as_percent_of_the_gap": 0.9}, "(+1/0)": {"VASP_eV": 1.64, "dft_eV": 1.67, "difference_as_percent_of_the_gap": 0.5}, "(0/−1)": {"VASP_eV": 3.17, "dft_eV": 3.17, "difference_as_percent_of_the_gap": 0.2}, "(−1/−2)": {"VASP_eV": 4.36, "dft_eV": 4.36, "difference_as_percent_of_the_gap": 0.1}, "(−2/−3)": {"VASP_eV": 4.79, "dft_eV": 4.8, "difference_as_percent_of_the_gap": 0.1}}, "formation_energy_from_the_elements_in_mid_gap": {"VASP_eV": 2.85, "dft_eV": 2.81, "difference_as_percent": -1.1}, "search_by_charge": {"+2": "It found no state more than 0.05 eV lower.", "+1": "It found no state more than 0.05 eV lower.", "0": "It found no state more than 0.05 eV lower.", "−1": "It found no state more than 0.05 eV lower.", "−2": "It found no state more than 0.05 eV lower.", "−3": "It found no state more than 0.05 eV lower."}}}, "HSE06": {"method": {"name": "HSE06 supercell at one k-point, with the atoms relaxed from where r²SCAN left them after a search in PBEsol, and also from where the other hybrid did, and corrected for its size, with r²SCAN's changes of energy in a larger supercell of 168 atoms", "program": "Our DFT code, after the semilocal runs in VASP 6.6.1, with our own scripts for the search, the relaxations and the size correction", "known_error": "As it's run here, against 45 measured levels of 3d metals on a site (19 in Si or Ge), this method was 0.18 eV off on average, or 16% of the gap (101% at worst), where guessing mid-gap is 24% off. Any that it didn't find in the gap (7) count as at its edge. That missed our pass mark, since it often mistook the change from one guest to another. As it's run here, 30 levels of 3d metals were 0.18 eV from measured ones on average, or 21% of their mean depth. Any that it didn't find in the gap (5) count as at its edge. The tests of the method as it's run here weren't blind: the calculation, and our rules for which values count, were refined after results on those cases had been seen, though nothing was fitted to them."}, "values": {"host_band_gap_eV": 5.78, "stable_charges": [1, 0, -1, -3], "transition_levels": [{"charges": "+1/0", "above_valence_band_eV": 1.3, "below_conduction_band_eV": 4.48}, {"charges": "0/-1", "below_conduction_band_eV": 2.82}, {"charges": "-1/-3", "above_valence_band_eV": 4.5, "below_conduction_band_eV": 1.28}]}}, "DD-RSH-CAM": {"method": {"name": "DD-RSH-CAM supercell at one k-point, with the atoms relaxed from where r²SCAN left them after a search in PBEsol, and also from where the other hybrid did, and corrected for its size, with r²SCAN's changes of energy in a larger supercell of 168 atoms", "program": "Our DFT code, after the semilocal runs in VASP 6.6.1, with our own scripts for the search, the relaxations and the size correction", "known_error": "As it's run here, against 42 measured levels of 3d metals on a site (19 in Si or Ge), this method was 0.23 eV off on average, or 19% of the gap (89% at worst), where guessing mid-gap is 24% off. Any that it didn't find in the gap (7) count as at its edge. That missed our pass mark, since it often mistook the change from one guest to another. It gave no value for 3 more. As it's run here, 27 levels of 3d metals were 0.44 eV from measured ones on average, or 51% of their mean depth. We count that as a miss. Any that it didn't find in the gap (7) count as at its edge. It gave no value for 3 more, which may be the harder ones. The tests of the method as it's run here weren't blind: the calculation, and our rules for which values count, were refined after results on those cases had been seen, though nothing was fitted to them."}, "values": {"host_band_gap_eV": 7.46, "stable_charges": [2, 1, 0, -1, -3, -5], "transition_levels": [{"charges": "+2/+1", "above_valence_band_eV": 1.52, "below_conduction_band_eV": 5.94}, {"charges": "+1/0", "above_valence_band_eV": 2.07, "below_conduction_band_eV": 5.39}, {"charges": "0/-1", "above_valence_band_eV": 4.39, "below_conduction_band_eV": 3.07}, {"charges": "-1/-3", "above_valence_band_eV": 5.36, "below_conduction_band_eV": 2.1}, {"charges": "-3/-5", "above_valence_band_eV": 7.45, "below_conduction_band_eV": 0.0}], "capture_of_a_carrier": {"charge_before": -1, "captures": "hole", "zero_phonon_line_eV": 4.39, "relaxation_energy_eV": 0.93, "mean_phonon_energy_meV": 83, "huang_rhys_factor": null, "classical_barrier_to_nonradiative_capture_eV": 3.23, "emission_peak_if_radiative_eV": 3.46, "emission_width_at_300_K_eV": 0.68}}}}, "formation_energy_from_the_elements_in_mid_gap": {"about": "The guest comes from its element at 0 K, and any atom that it replaces returns to its own, so no compound limits their chemical potentials. The Fermi level is in the middle of HSE06's gap, and each method has its own lowest charge there. The elements have r²SCAN's structures and magnetic orders in each method, but for weak moments and moves worth under 0.05 eV, and any change that r²SCAN found in a larger supercell is added in each. Unless it's noted otherwise, the r²SCAN and rev-vdW-DF2 values are VASP's, shifted by our DFT code's difference from it on single points in r²SCAN. The HSE06 value comes from the same code and supercells as its levels, with no dispersion forces. The rev-vdW-DF2 value comes from single points in VASP on r²SCAN's structures and spins, at each charge within 0.5 eV of the lowest in r²SCAN. HSE06's and rev-vdW-DF2's formation energies haven't been checked against measurements. HSE06's value rests on elemental Mn, and a hybrid is poorly suited to a magnetic metal.", "r²SCAN": {"program": "VASP, shifted towards our DFT code", "charge": 0, "energy_eV": 2.81}, "HSE06": {"program": "our DFT code", "charge": 0, "energy_eV": 3.02, "by_charge_with_fermi_level_at_valence_band_top_eV": {"+1": 1.73, "0": 3.02, "−1": 5.98, "−3": 14.98}}, "rev-vdW-DF2": {"program": "VASP, shifted towards our DFT code", "charge": 0, "energy_eV": 2.81}, "agreement": {"on_the_sign": "they agree", "spread_eV": 0.21, "spread_as_percent_of_the_mean_size": 7}}, "explaining_quantities": {"about": "These are for the first supercell, and the charges that came out stable, except those whose energy is only an estimate. Each functional relaxes from the last one's structure, and stops once it's predicted to gain under 8 meV more (16 in r²SCAN, after its first step), so distances may be a few hundredths of an Å off its own minimum, or still the last one's. One k-point can split bonds that should be equal, by as much as 6% for a soft centre in a narrow gap, and so a splitting of that size doesn't show a real distortion. A guest's move off its site may be false too. Orbitals are Kohn–Sham ones at the supercell's one k-point, which misses the band edges, and count from that functional's own valence-band top with no correction for the cell's charge, so they aren't transition levels. The nearest atoms needn't all be bonded.", "host_band_edges_on_r²SCAN's_structure_with_the_mean_potentials_aligned": {"r²SCAN": {"valence_band_top_eV": 0.0, "conduction_band_bottom_eV": 4.94}, "HSE06": {"valence_band_top_eV": -0.61, "conduction_band_bottom_eV": 5.17}}, "host_static_permittivity_in_r²SCAN_principal_values": [5.0, 5.1, 8.9], "r²SCAN": {"moments_and_shares": "within VASP's atomic spheres", "nearest_atoms_of_the_replaced_atom_Å": {"N": [1.21, 1.21]}, "by_charge": {"+2": {"nearest_atoms_Å": {"N": [1.6, 1.64]}, "guest_off_its_site_Å": 1.1, "largest_move_of_a_host_atom_Å": 1.03, "the_cell's_moment_μB": 1, "moment_on_the_guest_μB": 1.59, "highest_filled_orbital": {"eV": -0.05, "percent_on_the_guest": 2}, "lowest_empty_orbital": {"eV": 0.86, "percent_on_the_guest": 51}}, "+1": {"nearest_atoms_Å": {"N": [1.63, 1.65]}, "guest_off_its_site_Å": 1.01, "largest_move_of_a_host_atom_Å": 0.77, "the_cell's_moment_μB": 2, "moment_on_the_guest_μB": 2.52, "highest_filled_orbital": {"eV": -0.02, "percent_on_the_guest": 17}, "lowest_empty_orbital": {"eV": 1.22, "percent_on_the_guest": 47}}, "0": {"nearest_atoms_Å": {"N": [1.67, 1.7]}, "guest_off_its_site_Å": 1.03, "largest_move_of_a_host_atom_Å": 0.64, "the_cell's_moment_μB": 3, "moment_on_the_guest_μB": 3.08, "highest_filled_orbital": {"eV": 1.39, "percent_on_the_guest": 50}, "lowest_empty_orbital": {"eV": 2.32, "percent_on_the_guest": 47}}, "-1": {"nearest_atoms_Å": {"N": [1.73, 1.74]}, "guest_off_its_site_Å": 1.0, "largest_move_of_a_host_atom_Å": 0.66, "the_cell's_moment_μB": 4, "moment_on_the_guest_μB": 3.6, "highest_filled_orbital": {"eV": 1.97, "percent_on_the_guest": 46}, "lowest_empty_orbital": {"eV": 3.6, "percent_on_the_guest": 52}}, "-2": {"nearest_atoms_Å": {"N": [1.72, 1.77, 2.14], "C": [1.97]}, "guest_off_its_site_Å": 1.22, "largest_move_of_a_host_atom_Å": 0.57, "the_cell's_moment_μB": 3, "moment_on_the_guest_μB": 2.92, "highest_filled_orbital": {"eV": 2.65, "percent_on_the_guest": 44}, "lowest_empty_orbital": {"eV": 3.81, "percent_on_the_guest": 54}}, "-3": {"nearest_atoms_Å": {"N": [1.8, 1.93], "C": [2.1]}, "guest_off_its_site_Å": 1.18, "largest_move_of_a_host_atom_Å": 1.49, "the_cell's_moment_μB": 4, "moment_on_the_guest_μB": 3.78, "highest_filled_orbital": {"eV": 2.5, "percent_on_the_guest": 51}, "lowest_empty_orbital": {"eV": 4.19, "percent_on_the_guest": 48}}}}, "HSE06": {"moments_and_shares": "Hirshfeld's and Voronoi's, in our DFT code", "nearest_atoms_of_the_replaced_atom_Å": {"N": [1.2, 1.2]}, "by_charge": {"+1": {"nearest_atoms_Å": {"N": [1.62, 1.66]}, "guest_off_its_site_Å": 1.04, "largest_move_of_a_host_atom_Å": 0.73, "the_cell's_moment_μB": 2, "moment_on_the_guest_μB": 3.0, "highest_filled_orbital": {"eV": -0.02, "percent_on_the_guest": 8}, "lowest_empty_orbital": {"eV": 2.11, "percent_on_the_guest": 24}}, "0": {"nearest_atoms_Å": {"N": [1.69, 1.74]}, "guest_off_its_site_Å": 1.03, "largest_move_of_a_host_atom_Å": 0.59, "the_cell's_moment_μB": 3, "moment_on_the_guest_μB": 3.59, "highest_filled_orbital": {"eV": 1.06, "percent_on_the_guest": 23}, "lowest_empty_orbital": {"eV": 3.25, "percent_on_the_guest": 22}}, "-1": {"nearest_atoms_Å": {"N": [1.72, 1.72]}, "guest_off_its_site_Å": 0.96, "largest_move_of_a_host_atom_Å": 0.66, "the_cell's_moment_μB": 4, "moment_on_the_guest_μB": 3.88, "highest_filled_orbital": {"eV": 1.89, "percent_on_the_guest": 19}, "lowest_empty_orbital": {"eV": 4.6, "percent_on_the_guest": 37}}, "-3": {"nearest_atoms_Å": {"N": [1.8, 1.94], "C": [2.16]}, "guest_off_its_site_Å": 1.15, "largest_move_of_a_host_atom_Å": 1.49, "the_cell's_moment_μB": 4, "moment_on_the_guest_μB": 4.12, "highest_filled_orbital": {"eV": 2.26, "percent_on_the_guest": 22}, "lowest_empty_orbital": {"eV": 4.92, "percent_on_the_guest": 26}}}}, "DD-RSH-CAM": {"moments_and_shares": "Hirshfeld's and Voronoi's, in our DFT code", "nearest_atoms_of_the_replaced_atom_Å": {"N": [1.19, 1.19]}, "by_charge": {"+2": {"nearest_atoms_Å": {"N": [1.95, 2.06, 2.25, 2.26]}, "guest_off_its_site_Å": 1.5, "largest_move_of_a_host_atom_Å": 0.62, "the_cell's_moment_μB": 1, "moment_on_the_guest_μB": 4.42, "highest_filled_orbital": {"eV": -0.09, "percent_on_the_guest": 0}, "lowest_empty_orbital": {"eV": 3.79, "percent_on_the_guest": 10}}, "+1": {"nearest_atoms_Å": {"N": [1.86, 1.92, 2.22]}, "guest_off_its_site_Å": 1.37, "largest_move_of_a_host_atom_Å": 0.52, "the_cell's_moment_μB": 2, "moment_on_the_guest_μB": 4.45, "highest_filled_orbital": {"eV": 0.45, "percent_on_the_guest": 8}, "lowest_empty_orbital": {"eV": 3.97, "percent_on_the_guest": 8}}, "0": {"nearest_atoms_Å": {"N": [1.85, 1.88]}, "guest_off_its_site_Å": 1.18, "largest_move_of_a_host_atom_Å": 0.62, "the_cell's_moment_μB": 3, "moment_on_the_guest_μB": 4.49, "highest_filled_orbital": {"eV": 0.8, "percent_on_the_guest": 14}, "lowest_empty_orbital": {"eV": 5.54, "percent_on_the_guest": 10}}, "-1": {"nearest_atoms_Å": {"N": [1.8, 1.82]}, "guest_off_its_site_Å": 0.98, "largest_move_of_a_host_atom_Å": 0.78, "the_cell's_moment_μB": 4, "moment_on_the_guest_μB": 4.53, "highest_filled_orbital": {"eV": 2.44, "percent_on_the_guest": 11}, "lowest_empty_orbital": {"eV": 6.03, "percent_on_the_guest": 14}}, "-3": {"nearest_atoms_Å": {"N": [1.86, 1.98]}, "guest_off_its_site_Å": 1.06, "largest_move_of_a_host_atom_Å": 1.49, "the_cell's_moment_μB": 4, "moment_on_the_guest_μB": 4.55, "highest_filled_orbital": {"eV": 2.5, "percent_on_the_guest": 10}, "lowest_empty_orbital": {"eV": 6.61, "percent_on_the_guest": 14}}, "-5": {"nearest_atoms_Å": {"N": [1.96, 2.11], "C": [2.27, 2.35]}, "guest_off_its_site_Å": 1.75, "largest_move_of_a_host_atom_Å": 1.27, "the_cell's_moment_μB": 4, "moment_on_the_guest_μB": 4.53, "highest_filled_orbital": {"eV": 3.59, "percent_on_the_guest": 12}, "lowest_empty_orbital": {"eV": 7.07, "percent_on_the_guest": 12}}}}}, "structure": {"host": {"relaxed_in": "r²SCAN", "relaxed_by": "our DFT code", "cell": {"a": 5.467, "b": 13.926, "c": 4.85}, "sites": [["Si", "8b", 0.097, 0.2023, 0], ["C", "4a", 0, 0, 0.0491], ["N", "8b", 0.0282, 0.0856, 0.0553], ["N", "8b", 0.1257, 0.228, 0.6543]], "starting_structure": "a calculated one from the Materials Project"}, "defect_in_r²SCAN": {"supercell_vectors_Å": [[10.935, 0.0, 0.0], [5.467, -6.963, -7.274], [5.467, 6.963, -7.274]], "the_16_nearest_atoms_from_the_guest_by_charge_Å": {"+2": [["N", 1.13, -1.13, -0.03], ["N", 0.59, 1.53, -0.04], ["N", -1.08, -0.57, 1.71], ["N", -1.03, -0.65, -1.71], ["C", -1.56, 0.44, -2.09], ["C", -1.55, 0.51, 2.17], ["Si", 0.55, -2.82, -0.13], ["N", -0.97, -2.99, 0.62], ["Si", -1.1, -2.36, 2.2], ["N", -2.01, 1.5, -2.36], ["Si", 1.51, 3.11, -0.12], ["N", 0.33, -3.01, -1.79], ["N", -1.95, 1.57, 2.53], ["Si", -1.12, -2.38, -2.46], ["N", 0.36, -2.72, 3.04], ["N", 1.75, -3.7, 0.67]], "+1": [["N", 0.47, -1.3, -0.85], ["N", 0.33, 1.55, -0.48], ["N", -1.56, -0.78, 1.14], ["C", -2.18, 0.28, 1.4], ["Si", -0.08, -2.9, -1.18], ["Si", -1.68, -2.6, 1.23], ["Si", 0.95, 3.04, -1.11], ["N", -2.68, 1.34, 1.61], ["N", -1.61, -3.08, -0.41], ["C", 3.16, 0.17, 1.56], ["N", -0.22, -3.01, 2.02], ["N", 3.01, 1.37, 1.61], ["N", 3.28, -1.03, 1.57], ["N", -2.04, -1.03, -3.19], ["C", 0.4, 0.19, 3.93], ["C", -2.26, 0.15, -3.28]], "0": [["N", 0.41, 1.52, -0.55], ["N", 0.73, -1.29, -0.83], ["N", -1.62, -0.85, 1.2], ["C", -2.19, 0.23, 1.42], ["Si", -0.01, -2.78, -1.15], ["Si", -1.66, -2.62, 1.23], ["Si", 0.97, 3.0, -1.12], ["N", -2.65, 1.32, 1.61], ["N", -1.56, -3.07, -0.41], ["C", 3.21, 0.19, 1.55], ["N", -0.19, -3.03, 2.02], ["N", 3.06, 1.39, 1.6], ["N", 3.35, -1.01, 1.58], ["C", 0.45, 0.2, 3.9], ["N", -2.05, -1.02, -3.22], ["C", -2.24, 0.17, -3.29]], "-1": [["N", 0.4, -1.49, -0.79], ["N", -0.41, 1.49, -0.79], ["N", 2.4, 1.18, 1.44], ["N", -2.41, -1.17, 1.44], ["C", 2.76, 0.02, 1.44], ["Si", 0.42, 2.85, -1.2], ["Si", -0.43, -2.85, -1.2], ["C", -2.77, -0.02, 1.44], ["N", 3.09, -1.13, 1.5], ["N", -3.11, 1.14, 1.49], ["Si", 2.15, 2.84, 1.17], ["Si", -2.16, -2.83, 1.17], ["C", -0.01, 0.0, 3.79], ["N", 2.01, 3.17, -0.51], ["N", -2.03, -3.16, -0.51], ["N", -0.68, -3.26, 1.94]], "-2": [["N", 0.78, 1.45, -0.5], ["N", 0.71, -1.33, -0.93], ["C", -1.65, 0.21, 1.04], ["N", -1.41, -1.07, 1.21], ["Si", 0.2, -2.84, -1.21], ["N", -2.52, 1.04, 1.54], ["Si", -1.43, -2.74, 1.15], ["Si", 1.22, 2.87, -1.16], ["N", -1.34, -3.29, -0.48], ["C", 3.46, 0.09, 1.46], ["N", 0.03, -3.27, 1.95], ["C", 0.7, 0.03, 3.76], ["N", 3.3, 1.28, 1.48], ["Si", -2.59, 2.69, 1.2], ["C", -2.02, 0.02, -3.42], ["N", 0.6, -1.17, 3.8]], "-3": [["N", 1.35, 1.19, 0.11], ["N", -0.24, -1.7, 0.9], ["C", -1.32, 0.03, -1.63], ["N", -1.58, -1.13, -2.19], ["N", -1.88, 1.16, -1.96], ["Si", 0.34, -3.11, 0.15], ["Si", 1.69, 2.78, 0.0], ["C", -1.63, 0.07, 2.93], ["N", 0.4, -3.14, -1.58], ["N", -1.8, 1.27, 2.78], ["Si", -0.94, -2.63, 2.25], ["N", -1.47, -1.11, 3.12], ["Si", -1.13, -2.71, -2.33], ["N", 0.48, 3.85, 0.77], ["N", -2.28, 3.2, 0.81], ["Si", -2.1, 2.74, -2.32]]}}}, "notes": {"on all the methods": ["Charges from +3 to −5 were calculated, in a supercell of 84 atoms whose images lie 10.9 Å apart. There, at one mean-value k-point, away from Γ, VASP relaxed 170 defect structures with PBEsol, and then, with r²SCAN, the best at each charge that the defect held. A relaxation stops, often at its first step in the second functional, once it is predicted to gain under 4 meV more in the first or 8 meV in the second (16 after its first step), and that gain is counted. One that runs out of steps may have up to 50 meV left. The size correction (after Kumagai and Oba) uses a static permittivity of 5.0 to 8.9 by axis. Of the structures in PBEsol, 84 began from random distortions, at charges of +2, +1, 0, −1, −2, −3 and −4, and one of these came to no usable end. Where PBEsol left other forms near the best there, the lowest few were relaxed in r²SCAN too. Last, 15 in PBEsol began from the best structure of a nearby charge. That stage, with its finds carried to nearby charges, lowered the first supercell's own state by 0.09 eV at −1, 0.34 eV at −3 and 0.13 eV at −4. Since the first supercell's size can decide between close structures, three more of them, at charges of +1, −2 and −3, were relaxed in r²SCAN in a larger one too. No clearly lower state came of that.", "Only the nearest neighbours are listed, so longer bonds may be left out.", "Every value leaves out spin–orbit coupling, which in r²SCAN hardly changes the host's gap.", "The host was relaxed with its symmetry kept. On a coarser k-mesh that both codes took, VASP's gap with the supercell's PAW files differs from our DFT code's in HSE06 by +0.001 eV (+0.0%), and in DD-RSH-CAM by +0.026 eV (+0.4%).", "DD-RSH-CAM's share of exact exchange comes from the electronic permittivity in r²SCAN, and wasn't made self-consistent. Fitted to the screening in the random-phase approximation on r²SCAN's bands, its inverse range is 1.31 Å⁻¹.", "The search can still miss a lower structure. In 91 settled defects of a random sample, twelve further random starting structures at each charge that they held lowered the least energy at some Fermi level by over 0.1 eV in 11, in r²SCAN's first supercell. The median of those falls was 0.4 eV (17% of the gap), and the largest 1.9 eV. Counting unstable charges too, 27 of 424 states fell by over 0.1 eV. This record's values include no such further random structures.", "At a charge of −1, −3 and −4, the stage with random starts replaced the search's earlier state, for a gain of under 0.5 eV. That earlier state may not have gone on to any larger supercell or hybrid, where it could be the lower. ", "To scale any error here, 0.1 eV is 1.7% of this crystal's gap in HSE06. The tests and other runs of ours that the methods' notes cite mostly used earlier builds of the programs."], "on r²SCAN": ["Aligned by the mean electrostatic potential, HSE06's valence-band top lies 0.61 eV below r²SCAN's, and its conduction-band bottom 0.23 eV above r²SCAN's, whose gap is 4.94 eV with the supercell's settings. Unless it is said below, a deep level stays put while those edges move, so its depth changes by that edge's shift.", "With r²SCAN, VASP also relaxed the states that are stable or nearly so in a larger supercell, of 168 atoms whose images lie 13.9 Å apart, and corrected them likewise. That changed their energies by −0.24 eV at +2, −0.06 eV at +1, −0.02 eV at 0, +0.05 eV at −1, +0.02 eV at −2 and +0.05 eV at −3. The results include those changes, while the structures and the relaxation that follows a capture are the first cell's. Any other charge takes the change of the nearest one that was repeated. Counting from the valence-band top, the first cell alone gave (+2/+1) at 0.11 eV; (+1/0) at 1.59 eV; (0/−1) at 3.09 eV; (−1/−2) at 4.39 eV; (−2/−3) at 4.77 eV. A still larger cell might move (+2/+1) by up to as much again, either way.", "At a charge of +2, with one unpaired electron and 71% of the atoms' spin on one Mn, it has 2 N at 1.60 to 1.64 Å, where C had 2 N at 1.20 Å, and lies 1.1 Å off the site, and 2 N atoms have moved 0.8 to 1.0 Å towards the defect's site. At a charge of +1, with two unpaired electrons and 79% of the atoms' spin on one Mn, it has 2 N at 1.63 to 1.65 Å, where C had 2 N at 1.20 Å, and lies 1.0 Å off the site, and one N atom has moved 0.8 Å towards the defect's site. At a charge of 0, with three unpaired electrons and 87% of the atoms' spin on one Mn, it has 2 N at 1.67 to 1.70 Å, where C had 2 N at 1.20 Å, and lies 1.0 Å off the site. At a charge of −1, with four unpaired electrons and 93% of the atoms' spin on one Mn, it has 2 N at 1.74 Å, where C had 2 N at 1.20 Å, and lies 1.0 Å off the site. At a charge of −2, with three unpaired electrons and 90% of the atoms' spin on one Mn, it has 2 N at 1.72 to 1.77 Å and 1 C at 1.97 Å, where C had 2 N at 1.20 Å, and lies 1.2 Å off the site.", "By these energies the crystal can't form from N₂ at 1000 K and 1 bar (−1.03 eV for N), so, of the growths that its competing phases allow, the one that needs the least of that gas is taken, whether or not it is the best. These energies put the crystal 82 meV per atom above its competing phases of other formulas, so it is taken as level with them, which narrows the chemical potentials' range or fixes them.", "At a charge of −1 the defect can capture a hole from the valence-band top, which frees 3.17 eV. The atoms then move, by 5.3 amu^½ Å in mass-weighted distance, and give 1.03 eV to phonons, so the emission peaks at 2.14 eV. Of that relaxation, 0.26 eV is the correction for the cell's size, mostly for the ions' polarisation beyond it. The motion and its forces are only those within the cell. Any error in HSE06's gap passes into these energies. So this capture's relaxation probably includes a step from one well to another, which one pair of parabolas doesn't describe, and no phonon energy, Huang–Rhys factor, barrier or width is given. This isn't the light of a transition within Mn's own d or f shells, which wasn't calculated. The hole is taken from its band's edge, though by this method it first traps itself in this crystal, by 0.30 eV, which would lower the zero-phonon line by as much. In our tests of an earlier version of this method in GaN, emission peaks were 0.15 to 0.9 eV too low, or 4 to 26% of its gap.", "At a charge of −3 at least one starting structure didn't settle, or moved atoms too far out for this cell, and is left out. Where Mn has a partly filled d or f shell, its levels are less sure, since r²SCAN misplaces such a shell. At a charge of +3 a state with two unpaired electrons lay lowest in PBEsol, but had some of its charge in a band. So the one that was kept, with no unpaired electrons, may be an excited state, and that charge more stable than it seems. That near the valence-band top, and at so high a charge, (+2/+1) may not lie in the gap at all, given the error of the correction for the cell's size.", "With the Fermi level at the valence-band top, the formation energy is 29.27 eV at a charge of −5. By these runs that charge is never stable, and in a larger cell the defect may not keep it.", "With the Fermi level less than 0.27 eV below the conduction-band bottom its energy is below zero, so it would form until it had pushed the Fermi level back. No growth is in equilibrium with so unstable a crystal. ", "The supercell's shape and volume were held, and the strain around this Mn reaches its images, so the formation energies may be too high or too low.", "At a charge of +3, where it isn't stable, the last carriers may be the band's own, which only so small a cell holds near the defect. The size correction reaches 3.9 eV in the first supercell, so the energy at a charge of +3, −3 and −4 is less sure. The level (+2/+1) lies inside r²SCAN's own valence band, and would leave the gap if it moved with that edge to HSE06's. By this method, the last hole at a charge of +2 is bound hardly more deeply, if at all, than one that traps itself in the perfect crystal, which gains 0.30 eV with its self-interaction avoided. So it may belong or pass to the host, and that charge may not be stable. By this method, the last electron at a charge of −2 and −3 is bound hardly more deeply, if at all, than one that traps itself in the perfect crystal, which gains 1.38 eV with its self-interaction avoided. So it may belong or pass to the host, and those charges may not be stable. Its structure at a charge of −3 isn't described here, and may differ by bonds that are broken or made. HSE06 often makes so wide a gap too narrow, by a few tenths of an eV or, in the widest, by over 2 eV, so levels may lie further from one edge or both than is given, and one just inside the true gap may be missed. The edges' error also passes into the formation energies of charged states, and of those with a shallow or localised carrier.", "The chemical potentials rest on energies at 0 K in r²SCAN, by our DFT code, of the elements, the host and any competing phases, each relaxed within its symmetry and searched for lower magnetic states in small cells. Those phases were picked from lists of known and predicted crystals by earlier calculations and learned potentials' estimates, so one may have been missed. Unmeasured cells that seem to be only the host with a little of the guest weren't counted.", "The formation energy depends only on the difference between the two chemical potentials, and other pairs may give the same.", "The potentials depend on a compound of which our lists have no measured structure. If it isn't really so stable, the defect would usually cost less."], "on HSE06": ["Our DFT code then relaxed the perfect cell and 19 of the defect's structures in HSE06, on the same lattice. The perfect cell's atoms moved by up to 0.01 Å, which gained 0.07 eV, and the defect's structures were given the same moves beforehand. The valence-band top and the gap of 5.78 eV are HSE06's by our DFT code for the crystal's own cell, whose atoms were relaxed likewise, but on a k-mesh and with its symmetry kept. That widened the gap by 0.01 eV.", "At each structure's end our DFT code searched for a lower electronic state, with the net spin free. The atoms were held in that search, so it can miss a state that is lower only once they have moved. At a charge of +3 it found a state 0.07 eV lower, with a net moment of 0.0 μB, which isn't counted, since a carrier is in a band or a wide orbital there, which gains too much by exchange with itself in so small a cell.", "At a charge of +3 the defect was also relaxed from the structure and spin that it has in DD-RSH-CAM, which gave no clearly lower state that it holds tightly. At a charge of +2 the defect was also relaxed from the structure and spin that it has in DD-RSH-CAM, which gave the state that counts, whose gain on relaxing is from there. At a charge of +1 the defect was also relaxed from the structure and spin that it has in DD-RSH-CAM, which gave no clearly lower state that it holds tightly. At a charge of 0 the defect was also relaxed from the structure and spin that it has in DD-RSH-CAM, which gave no clearly lower state that it holds tightly. At a charge of −1 the defect was also relaxed from the structure and spin that it has in DD-RSH-CAM, which gave no clearly lower state that it holds tightly. At a charge of −4 the defect was also relaxed from the structure and spin that it has in DD-RSH-CAM, which gave no clearly lower state that it holds tightly. At a charge of −3 the defect was also relaxed from the structure and spin that it has in DD-RSH-CAM, which gave no clearly lower state that it holds tightly.", "With r²SCAN, VASP also relaxed the states that are stable or nearly so in a larger supercell, of 168 atoms whose images lie 13.9 Å apart, and corrected them likewise. That changed their energies by −0.24 eV at +2, −0.06 eV at +1, −0.02 eV at 0, +0.05 eV at −1, +0.02 eV at −2 and +0.05 eV at −3. HSE06 wasn't run in that cell, and its energies at those charges are given the same changes. A still larger cell might move a level by up to as much again, either way. Any other charge takes the change of the nearest one that was repeated.", "It takes more than one electron at once (negative U), and there the charge −2 lies 0.12 eV higher.", "Counting from the valence-band top, the study from r²SCAN's energies, in HSE06's gap of 5.77 eV on r²SCAN's structure, has (+2/+1) at 0.28 eV; (+1/0) at 1.64 eV; (0/−1) at 3.17 eV; (−1/−2) at 4.36 eV; (−2/−3) at 4.79 eV.", "At a charge of +1, with two unpaired electrons and 72% of the atoms' spin on one Mn, it has 2 N at 1.62 to 1.66 Å, where C had 2 N at 1.20 Å, and lies 1.0 Å off the site, and one N atom has moved 0.7 Å towards the defect's site. At a charge of 0, with three unpaired electrons and 81% of the atoms' spin on one Mn, it has 2 N at 1.69 to 1.74 Å, where C had 2 N at 1.20 Å, and lies 1.0 Å off the site. At a charge of −1, with four unpaired electrons and 92% of the atoms' spin on one Mn, it has 2 N at 1.72 Å, where C had 2 N at 1.20 Å, and lies 1.0 Å off the site. At a charge of −3, with four unpaired electrons and 87% of the atoms' spin on one Mn, it has 2 N at 1.80 to 1.94 Å and 1 C at 2.16 Å, where C had 2 N at 1.20 Å, and lies 1.1 Å off the site, and one N atom has moved 1.5 Å away from the defect's site.", "The defect's own relaxation in HSE06 gained 0.19 eV at +3, 0.35 eV at +2, 0.04 eV at +1, 0.05 eV at 0, 0.01 eV at −1, 0.03 eV at −2, 0.06 eV at −3, 0.10 eV at −4 and 0.04 eV at −5.", "Its luminescence isn't settled, since in one parabola the forces would account for under half of the relaxation within the cell (as where a bond forms or breaks, or more rarely where one k-point sets the two states' unlike orientations apart in energy). The atoms then move, by 5.2 amu^½ Å in mass-weighted distance. Any error in HSE06's gap passes into these energies.", "At a charge of −3 at least one starting structure didn't settle, or moved atoms too far out for this cell, and is left out. Where Mn has a partly filled d or f shell, its levels are less sure, since its starting structures and spins come from semilocal functionals, and a hybrid too can misplace such a shell.", "In the study in r²SCAN, the last electron at a charge of −3 is bound hardly more deeply, if at all, than one that traps itself in the perfect crystal, which gains 1.38 eV with its self-interaction avoided. So it may belong or pass to the host, and that charge may not be stable. HSE06 often makes so wide a gap too narrow, by a few tenths of an eV or, in the widest, by over 2 eV, so levels may lie further from one edge or both than is given, and one just inside the true gap may be missed.", "The search can miss holes that are trapped on separate anions, and the hybrid was given a further start for them only where its notes say so, on one choice of atoms. So a state with several holes may lie lower than any here, by some tenths of an eV or more, which would move or add levels on the valence band's side."], "on DD-RSH-CAM": ["Our DFT code then relaxed the perfect cell and 18 of the defect's structures in DD-RSH-CAM, on the same lattice. The perfect cell's atoms moved by up to 0.05 Å, which gained 0.35 eV, and the defect's structures were given the same moves beforehand. The valence-band top and the gap of 7.46 eV are DD-RSH-CAM's by our DFT code for the crystal's own cell, whose atoms were relaxed likewise, but on a k-mesh and with its symmetry kept. That widened the gap by 0.04 eV. DD-RSH-CAM's share of exact exchange falls from 100% at short range to 30% at long range, which is the inverse of the crystal's electronic permittivity, and is half way between at 0.4 Å.", "At each structure's end our DFT code searched for a lower electronic state, with the net spin free. The atoms were held in that search, so it can miss a state that is lower only once they have moved. For the states that count it found none more than 0.03 eV lower.", "At a charge of +2 the defect was also relaxed from the structure and spin that it has in HSE06, which gave no clearly lower state that it holds tightly. At a charge of +1 the defect was also relaxed from the structure and spin that it has in HSE06, which gave no clearly lower state that it holds tightly. At a charge of 0 the defect was also relaxed from the structure and spin that it has in HSE06, which gave no clearly lower state that it holds tightly. At a charge of −1 the defect was also relaxed from the structure and spin that it has in HSE06, which gave no clearly lower state that it holds tightly. At a charge of −2 the defect was also relaxed from the structure and spin that it has in HSE06, which gave no clearly lower state that it holds tightly. At a charge of −3 the defect was also relaxed from the structure and spin that it has in HSE06, which gave no clearly lower state that it holds tightly.", "With r²SCAN, VASP also relaxed the states that are stable or nearly so in a larger supercell, of 168 atoms whose images lie 13.9 Å apart, and corrected them likewise. That changed their energies by −0.24 eV at +2, −0.06 eV at +1, −0.02 eV at 0, +0.05 eV at −1, +0.02 eV at −2 and +0.05 eV at −3. DD-RSH-CAM wasn't run in that cell, and its energies at those charges are given the same changes. A still larger cell might move a level by up to as much again, either way. Any other charge takes the change of the nearest one that was repeated.", "As the Fermi level rises through the gap, the defect's charge goes from +2 to +1, then 0, then −1, then −3, then −5. (+2/+1) lies 1.52 eV above the valence-band top and 5.94 eV below the conduction-band bottom. (+1/0) lies 2.07 eV above the valence-band top and 5.39 eV below the conduction-band bottom. (0/−1) lies 4.39 eV above the valence-band top and 3.07 eV below the conduction-band bottom. (−1/−3) lies 5.36 eV above the valence-band top and 2.10 eV below the conduction-band bottom. It takes more than one electron at once (negative U), and there the charge −2 lies 0.58 eV higher. (−3/−5) lies 7.45 eV above the valence-band top and 0.00 eV below the conduction-band bottom. It takes more than one electron at once (negative U), and there the charge −4 lies 0.18 eV higher.", "Counting from the valence-band top, the study from r²SCAN's energies, in HSE06's gap of 5.8 eV, has (+2/+1) at 0.28 eV; (+1/0) at 1.64 eV; (0/−1) at 3.17 eV; (−1/−2) at 4.36 eV; (−2/−3) at 4.79 eV. That puts (+2/+1) 5.49 eV, (+1/0) 4.14 eV, (0/−1) 2.61 eV, (−1/−2) 1.41 eV and (−2/−3) 0.98 eV below HSE06's conduction-band bottom.", "At a charge of +2, with one unpaired electron and 55% of the atoms' spin on one Mn, it has 4 N at 1.95 to 2.26 Å, where C had 2 N at 1.19 Å, and lies 1.5 Å off the site. At a charge of +1, with two unpaired electrons and 63% of the atoms' spin on one Mn, it has 3 N at 1.86 to 2.22 Å, where C had 2 N at 1.19 Å, and lies 1.4 Å off the site. At a charge of 0, with three unpaired electrons and 72% of the atoms' spin on one Mn, it has 2 N at 1.85 to 1.88 Å, where C had 2 N at 1.19 Å, and lies 1.2 Å off the site. At a charge of −1, with four unpaired electrons and 84% of the atoms' spin on one Mn, it has 2 N at 1.81 Å, where C had 2 N at 1.19 Å, and lies 1.0 Å off the site, and 2 N atoms have moved 0.7 to 0.8 Å away from the defect's site. At a charge of −3, with four unpaired electrons and 84% of the atoms' spin on one Mn, it has 2 N at 1.86 to 1.98 Å, where C had 2 N at 1.19 Å, and lies 1.1 Å off the site, and one N atom has moved 1.5 Å away from the defect's site.", "The defect's own relaxation in DD-RSH-CAM gained 3.53 eV at +3, 2.89 eV at +2, 1.27 eV at +1, 0.96 eV at 0, 0.28 eV at −1, 0.47 eV at −2, 0.56 eV at −3, 0.95 eV at −4 and 0.46 eV at −5.", "At a charge of −1 the defect can capture a hole from the valence-band top, which frees 4.39 eV. The atoms then move, by 3.4 amu^½ Å in mass-weighted distance, and give 0.93 eV to phonons, so the emission peaks at 3.46 eV. Of that relaxation, 0.27 eV is the correction for the cell's size, mostly for the ions' polarisation beyond it. The motion and its forces are only those within the cell. By the forces that set off that motion, the phonons' mean energy is 83 meV. That makes the band 0.65 eV wide at half its height in the cold, and 0.68 eV at 300 K. The two states' parabolas cross 3.2 eV up, which is the classical barrier to capture without light. Any error in DD-RSH-CAM's gap passes into these energies. Stiff modes rule the phonons' mean energy, and far softer ones the atoms' motion, so that Huang–Rhys factor can't be trusted. This isn't the light of a transition within Mn's own d or f shells, which wasn't calculated. This hybrid's light, as it's calculated here, wasn't checked against measurement.", "At a charge of −3 at least one starting structure didn't settle, or moved atoms too far out for this cell, and is left out. Where Mn has a partly filled d or f shell, its levels are less sure, since its starting structures and spins come from semilocal functionals, and a hybrid too can misplace such a shell. That near the conduction-band bottom, and at so high a charge, (−3/−5) may not lie in the gap at all, given the error of the correction for the cell's size. At a charge of −5 the correction for the cell's size is 6.6 eV. It takes the charge as a point, and hasn't been tested here at so high a charge, so what rests on that state is less sure than usual.", "In the study in r²SCAN, the last hole at a charge of +2 is bound hardly more deeply, if at all, than one that traps itself in the perfect crystal, which gains 0.30 eV with its self-interaction avoided. So it may belong or pass to the host, and that charge may not be stable. In the study in r²SCAN, the last electron at a charge of −3 and −5 is bound hardly more deeply, if at all, than one that traps itself in the perfect crystal, which gains 1.38 eV with its self-interaction avoided. So it may belong or pass to the host, and those charges may not be stable.", "The search can miss holes that are trapped on separate anions, and the hybrid was given a further start for them only where its notes say so, on one choice of atoms. So a state with several holes may lie lower than any here, by some tenths of an eV or more, which would move or add levels on the valence band's side."]}, "run_times": ["HSE06 single point, with a search for lower states, in our DFT code, 2 runs (84 atoms): 339 to 1,196 s each on 8 vCPUs (Intel Xeon).", "HSE06 relaxation, with a search for lower states, in our DFT code, 21 runs (84 atoms): 338 to 6,623 s each on 8 vCPUs (AMD EPYC, Intel Xeon).", "HSE06 band edges of the host in our DFT code (14 atoms): 15 s on 16 vCPUs (AMD EPYC).", "HSE06 relaxation of the host's own cell in our DFT code (14 atoms): 46 s on 8 vCPUs (Intel Xeon).", "HSE06 band edges of the host in our DFT code (14 atoms): 40 s on 8 vCPUs (AMD EPYC).", "DD-RSH-CAM single point, with a search for lower states, in our DFT code, 2 runs (84 atoms): 1,378 to 1,640 s each on 8 vCPUs (Intel Xeon).", "DD-RSH-CAM relaxation, with a search for lower states, in our DFT code, 21 runs (84 atoms): 698 to 11,628 s each on 8 vCPUs (AMD EPYC, Intel Xeon).", "DD-RSH-CAM band edges of the host in our DFT code (14 atoms): 22 s on 16 vCPUs (AMD EPYC).", "DD-RSH-CAM relaxation of the host's own cell in our DFT code (14 atoms): 86 s on 8 vCPUs (AMD EPYC).", "DD-RSH-CAM band edges of the host in our DFT code (14 atoms): 120 s on 8 vCPUs (Intel Xeon).", "HSE06 single point of a reference in our DFT code, 2 runs (4 to 29 atoms): 26 to 1,140 s each on 8 vCPUs (AMD EPYC).", "r²SCAN single point, with a search for lower states, in our DFT code, 7 runs (84 atoms): 43 to 185 s each on 8 vCPUs (AMD EPYC, Intel Xeon).", "r²SCAN single point of a reference in our DFT code, 2 runs (4 to 29 atoms): 4 to 81 s each on 8 vCPUs (AMD EPYC)."]}